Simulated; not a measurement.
{"series": "Ions by the loss of Cl from WClₙBr, in the gas", "what_changes": "the number of Cl ligands, n", "about": "These values are gathered from the members' own records, and the series may have further members that aren't given here. A pair of members is compared in the methods that have both. The methods disagree on it if two put it in opposite orders, each by more than any stated margin, and it's otherwise too close to tell if one is within that margin. Signs are counted likewise. A percentage is null where the mean size is within the margin. Agreement between methods doesn't show that they're right.", "quantities": [{"quantity": "the threshold at 0 K of dissociative attachment, with the electron on what is lost, in eV", "methods_and_checks": ["A threshold is the least energy that an electron has to bring for the parts at rest, with no barrier or resonance calculated, and a negative one means that the step gives out energy. Single points in PySCF, in a triple-zeta basis with diffuse functions (quadruple zeta for CCSD(T)), on ωB97X-D3(BJ) structures, with a shared spin–orbit shift and, unless the value is vertical, zero-point energy. A member may never have been made. Each ion has the lowest form that any start reached. Other isomers weren't searched for, and may lie lower. Thresholds of attachment aren't checked against measurements."], "members": [{"member": "e⁻ + WClBr → WBr + Cl⁻", "note": "The triplet of WClBr lies too close to its quintet to be sure of its spin.", "ωB97M-V": 0.96, "PBE0-D3(BJ)": 0.97, "r²SCAN-D4": 0.98, "B2GP-PLYP-D3(BJ)": 1.07, "CCSD(T)": 0.95}, {"member": "e⁻ + WCl2Br → WClBr + Cl⁻", "note": "The triplet of WClBr lies too close to its quintet to be sure of its spin.", "ωB97M-V": 0.86, "PBE0-D3(BJ)": 0.91, "r²SCAN-D4": 0.94, "B2GP-PLYP-D3(BJ)": 0.99, "CCSD(T)": 0.84}, {"member": "e⁻ + WCl3Br → WCl2Br + Cl⁻", "ωB97M-V": 0.23, "PBE0-D3(BJ)": 0.35, "r²SCAN-D4": 0.47, "B2GP-PLYP-D3(BJ)": 0.44, "CCSD(T)": 0.23}, {"member": "e⁻ + WCl4Br → WCl3Br + Cl⁻", "ωB97M-V": -0.96, "PBE0-D3(BJ)": -0.75, "r²SCAN-D4": -0.67, "B2GP-PLYP-D3(BJ)": -0.64, "CCSD(T)": -0.81}], "agreement": {"margin": 0.05, "all methods": {"on_each_member's_sign": {"agree": 4, "disagree": 0}, "on_each_pair's_order": {"agree": 5, "disagree": 0, "too_close_to_tell": 1}}, "PBE0-D3(BJ) against ωB97M-V": {"on_each_member's_sign": {"agree": 4, "disagree": 0}, "on_each_pair's_order": {"agree": 6, "disagree": 0}, "mean_difference": 0.0975, "mean_absolute_difference_as_percent_of_the_mean_size": 13.0, "mean_absolute_difference_in_changes_between_members_as_percent_of_their_mean_size": 10.5}, "r²SCAN-D4 against ωB97M-V": {"on_each_member's_sign": {"agree": 4, "disagree": 0}, "on_each_pair's_order": {"agree": 5, "disagree": 0, "too_close_to_tell": 1}, "mean_difference": 0.157, "mean_absolute_difference_as_percent_of_the_mean_size": 20.9, "mean_absolute_difference_in_changes_between_members_as_percent_of_their_mean_size": 15.2}, "B2GP-PLYP-D3(BJ) against ωB97M-V": {"on_each_member's_sign": {"agree": 4, "disagree": 0}, "on_each_pair's_order": {"agree": 6, "disagree": 0}, "mean_difference": 0.193, "mean_absolute_difference_as_percent_of_the_mean_size": 25.6, "mean_absolute_difference_in_changes_between_members_as_percent_of_their_mean_size": 11.1}, "CCSD(T) against ωB97M-V": {"on_each_member's_sign": {"agree": 4, "disagree": 0}, "on_each_pair's_order": {"agree": 6, "disagree": 0}, "mean_difference": 0.03, "mean_absolute_difference_as_percent_of_the_mean_size": 6.0, "mean_absolute_difference_in_changes_between_members_as_percent_of_their_mean_size": 8.1}}}, {"quantity": "the threshold at 0 K of dissociative ionisation, in eV", "methods_and_checks": ["A threshold is the least energy that an electron has to bring for the parts at rest, with no barrier or resonance calculated, and a negative one means that the step gives out energy. Single points in PySCF, in a triple-zeta basis with diffuse functions (quadruple zeta for CCSD(T)), on ωB97X-D3(BJ) structures, with a shared spin–orbit shift and, unless the value is vertical, zero-point energy. A member may never have been made. Each ion has the lowest form that any start reached. Other isomers weren't searched for, and may lie lower. The check that follows covers only the members that are marked as within it. On 16 measured thresholds of dissociative ionisation (of halomethanes, three hydrides and three carbonyls), ωB97M-V is off by a mean of 0.25 eV (2.1%), which passes the limit of 3% that was set beforehand, as do its trends."], "members": [{"member": "e⁻ + WClBr → WBr⁺ + Cl + 2 e⁻", "note": "The triplet of WClBr lies too close to its quintet to be sure of its spin.", "ωB97M-V": 12.36, "PBE0-D3(BJ)": 12.33, "r²SCAN-D4": 12.4, "B2GP-PLYP-D3(BJ)": 12.3, "CCSD(T)": 12.27}, {"member": "e⁻ + WCl2Br → WClBr⁺ + Cl + 2 e⁻", "ωB97M-V": 12.43, "PBE0-D3(BJ)": 12.36, "r²SCAN-D4": 12.34, "B2GP-PLYP-D3(BJ)": 12.33, "CCSD(T)": 12.27}, {"member": "e⁻ + WCl3Br → WCl2Br⁺ + Cl + 2 e⁻", "note": "The singlet of WCl2Br⁺ lies too close to its triplet to be sure of its spin.", "ωB97M-V": 12.04, "PBE0-D3(BJ)": 11.99, "r²SCAN-D4": 12.01, "B2GP-PLYP-D3(BJ)": 11.96, "CCSD(T)": 11.91}, {"member": "e⁻ + WCl4Br → WCl3Br⁺ + Cl + 2 e⁻", "ωB97M-V": 10.81, "PBE0-D3(BJ)": 10.77, "r²SCAN-D4": 10.78, "B2GP-PLYP-D3(BJ)": 10.75, "CCSD(T)": 10.76}], "agreement": {"margin": 0.05, "all methods": {"on_each_member's_sign": {"agree": 4, "disagree": 0}, "on_each_pair's_order": {"agree": 5, "disagree": 1}}, "PBE0-D3(BJ) against ωB97M-V": {"on_each_member's_sign": {"agree": 4, "disagree": 0}, "on_each_pair's_order": {"agree": 5, "disagree": 0, "too_close_to_tell": 1}, "mean_difference": -0.0475, "mean_absolute_difference_as_percent_of_the_mean_size": 0.4, "mean_absolute_difference_in_changes_between_members_as_percent_of_their_mean_size": 2.5}, "r²SCAN-D4 against ωB97M-V": {"on_each_member's_sign": {"agree": 4, "disagree": 0}, "on_each_pair's_order": {"agree": 5, "disagree": 1}, "mean_difference": -0.0275, "mean_absolute_difference_as_percent_of_the_mean_size": 0.4, "mean_absolute_difference_in_changes_between_members_as_percent_of_their_mean_size": 7.5}, "B2GP-PLYP-D3(BJ) against ωB97M-V": {"on_each_member's_sign": {"agree": 4, "disagree": 0}, "on_each_pair's_order": {"agree": 5, "disagree": 0, "too_close_to_tell": 1}, "mean_difference": -0.075, "mean_absolute_difference_as_percent_of_the_mean_size": 0.6, "mean_absolute_difference_in_changes_between_members_as_percent_of_their_mean_size": 2.7}, "CCSD(T) against ωB97M-V": {"on_each_member's_sign": {"agree": 4, "disagree": 0}, "on_each_pair's_order": {"agree": 5, "disagree": 0, "too_close_to_tell": 1}, "mean_difference": -0.107, "mean_absolute_difference_as_percent_of_the_mean_size": 0.9, "mean_absolute_difference_in_changes_between_members_as_percent_of_their_mean_size": 7.1}}}, {"quantity": "the threshold at 0 K of dissociative attachment, with the electron on what remains, in eV", "methods_and_checks": ["A threshold is the least energy that an electron has to bring for the parts at rest, with no barrier or resonance calculated, and a negative one means that the step gives out energy. Single points in PySCF, in a triple-zeta basis with diffuse functions (quadruple zeta for CCSD(T)), on ωB97X-D3(BJ) structures, with a shared spin–orbit shift and, unless the value is vertical, zero-point energy. A member may never have been made. Each ion has the lowest form that any start reached. Other isomers weren't searched for, and may lie lower. Thresholds of attachment aren't checked against measurements."], "members": [{"member": "e⁻ + WClBr → WBr⁻ + Cl", "note": "The methods disagree on the spin of WBr⁻: the septet is lower in r²SCAN-D4, by up to 0.07 eV. The relaxed WBr⁻ is taken as the quintet in every method. The triplet of WClBr lies too close to its quintet to be sure of its spin.", "ωB97M-V": 2.81, "PBE0-D3(BJ)": 3.08, "r²SCAN-D4": 3.21, "B2GP-PLYP-D3(BJ)": 2.99, "CCSD(T)": 2.75}, {"member": "e⁻ + WCl2Br → WClBr⁻ + Cl", "note": "The quartet of WClBr⁻ lies too close to its sextet to be sure of its spin.", "ωB97M-V": 2.57, "PBE0-D3(BJ)": 2.49, "r²SCAN-D4": 2.62, "B2GP-PLYP-D3(BJ)": 2.65, "CCSD(T)": 2.4}, {"member": "e⁻ + WCl3Br → WCl2Br⁻ + Cl", "ωB97M-V": 1.87, "PBE0-D3(BJ)": 1.99, "r²SCAN-D4": 2.23, "B2GP-PLYP-D3(BJ)": 2.12, "CCSD(T)": 1.81}, {"member": "e⁻ + WCl4Br → WCl3Br⁻ + Cl", "note": "CCSD(T) is unsure, since its triples move it by 0.62 eV for this value.", "ωB97M-V": 0.28, "PBE0-D3(BJ)": 0.61, "r²SCAN-D4": 0.91, "B2GP-PLYP-D3(BJ)": 0.75, "CCSD(T)": 0.42}], "agreement": {"margin": 0.05, "all methods": {"on_each_member's_sign": {"agree": 4, "disagree": 0}, "on_each_pair's_order": {"agree": 6, "disagree": 0}}, "PBE0-D3(BJ) against ωB97M-V": {"on_each_member's_sign": {"agree": 4, "disagree": 0}, "on_each_pair's_order": {"agree": 6, "disagree": 0}, "mean_difference": 0.16, "mean_absolute_difference_as_percent_of_the_mean_size": 10.6, "mean_absolute_difference_in_changes_between_members_as_percent_of_their_mean_size": 16.6}, "r²SCAN-D4 against ωB97M-V": {"on_each_member's_sign": {"agree": 4, "disagree": 0}, "on_each_pair's_order": {"agree": 6, "disagree": 0}, "mean_difference": 0.36, "mean_absolute_difference_as_percent_of_the_mean_size": 19.1, "mean_absolute_difference_in_changes_between_members_as_percent_of_their_mean_size": 21.5}, "B2GP-PLYP-D3(BJ) against ωB97M-V": {"on_each_member's_sign": {"agree": 4, "disagree": 0}, "on_each_pair's_order": {"agree": 6, "disagree": 0}, "mean_difference": 0.245, "mean_absolute_difference_as_percent_of_the_mean_size": 13.0, "mean_absolute_difference_in_changes_between_members_as_percent_of_their_mean_size": 15.0}, "CCSD(T) against ωB97M-V": {"on_each_member's_sign": {"agree": 4, "disagree": 0}, "on_each_pair's_order": {"agree": 6, "disagree": 0}, "mean_difference": -0.0375, "mean_absolute_difference_as_percent_of_the_mean_size": 5.7, "mean_absolute_difference_in_changes_between_members_as_percent_of_their_mean_size": 11.2}}}]}